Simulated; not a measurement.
{"formula": "CaMnGe", "space_group": "P4/nmm", "property": "band gap", "method": {"name": "HSE06, without phonons or spin–orbit coupling", "program": "dft", "known_error": "In our tests on 44 magnetic insulators of 3d metals, HSE06 missed the measured gap, mostly an edge of absorption, by 0.7 eV on average, and was usually too wide."}, "notes": ["Whether the gap is direct is judged in the zone of the magnetic cell, which is twice as large as the crystal's primitive cell and folds its bands.", "HSE06 can hold up moments and open a false gap in a compound that is really a metal, as many with one d electron or a mixed valence are.", "The remaining notes are on the crystal's structure and ground state.", "r²SCAN can choose the wrong magnetic order, or give one to a crystal that really has none."], "caution": "The crystal's structure or ground state is in some doubt; see the notes after the results.", "structure": {"origin_choice": 2, "cell": {"a": 4.24, "c": 7.13}, "sites": [["Ca", "2c", 0.25, 0.25, 0.3332], ["Mn", "2a", 0.75, 0.25, 0], ["Ge", "2c", 0.25, 0.25, 0.782]], "relaxed_in": "r²SCAN", "starting_structure": "a measured one from the Crystallography Open Database"}, "values": {"band_gap_eV": 0.56, "gap_type": "indirect", "least_direct_gap_eV": 0.6}, "ground_state": {"method": "r²SCAN", "program": "dft", "energy_above_hull_meV_per_atom": 0, "band_gap_eV": 0.25, "magnetic_order": "antiferromagnetic"}, "notes_on_the_results": {"notes": ["The remaining notes are on the crystal's structure and ground state.", "Calculated moments can open a gap as narrow as this crystal's in one that is really a metal, as r²SCAN's do in TaSe₂, though a real gap may also be wider."]}, "run_times": {"this_property": ["HSE06 single point with band energies, 41 runs (12 atoms, 36 k-points, spin-polarised): from 94 s (bands at 2 k-points) to 3.5 min (bands at 6 k-points) on 16 vCPUs (AMD EPYC), summing to 1.8 h.", "HSE06 single point (12 atoms, 36 k-points, spin-polarised): 80 s on 16 vCPUs (AMD EPYC).", "Together these used 29 vCPU-hours."]}}